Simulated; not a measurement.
{"formula": "Ba3NiGe2O8", "space_group": "P-3m1", "property": "effective masses", "method": {"name": "r²SCAN+U without spin–orbit coupling or phonons, as the bare bands' conductivity masses, averaged over each edge's carriers at 300 K", "program": "The DFT code and BoltzTraP2 26.3.1"}, "notes": ["A carrier's mass is the harmonic mean over directions.", "The distance to the next band is the least at one k-point, among the states within 0.1 eV of the edge.", "The masses are averaged over magnetic domains.", "The moments are held in their order, which a real crystal may have lost at 300 K. Another order, even of nearly the same energy, can halve or double a heavy mass.", "Values are capped at 50 mₑ. A heavier mass is only rough, and the interpolation's noise can make it far too light.", "These masses can depend strongly on the U, and with the same U two codes differed by a quarter in one of our tests. Real carriers in such a crystal may hop as small polarons, which are left out.", "The remaining notes are on the crystal's structure and ground state.", "In our tests on oxides of divalent Mn or Ni, the gap in r²SCAN with a U was mostly too narrow, by up to 1.8 eV.", "r²SCAN+U can choose the wrong magnetic order, or give one to a crystal that really has none."], "caution": "Some of these results are doubtful; see the notes after them.", "structure": {"cell": {"a": 5.706, "c": 7.383}, "sites": [["Ba", "1a", 0, 0, 0], ["Ba", "2d", "1/3", "2/3", 0.3414], ["Ni", "1b", 0, 0, 0.5], ["Ge", "2d", "1/3", "2/3", 0.7726], ["O", "2d", "1/3", "2/3", 0.0049], ["O", "6i", 0.1679, 0.8321, 0.6794]], "relaxed_in": "r²SCAN+U (U = 2.4 eV on Ni)", "starting_structure": "a calculated one from the Alexandria database"}, "values": {"electron_mass_mₑ": 6.3, "electron_masses_by_direction_mₑ": {"in the ab plane": 4.3, "along c": "over 50"}, "electron_density_of_states_mass_mₑ": 9.5, "effective_density_of_conduction_states_at_300_K_per_cm3": 7.3e+20, "distance_to_the_next_conduction_band_of_its_spin_eV": 0.07, "hole_mass_mₑ": 5.2, "hole_masses_by_direction_mₑ": {"in the ab plane": 4.7, "along c": 6.7}, "hole_density_of_states_mass_mₑ": 10, "effective_density_of_valence_states_at_300_K_per_cm3": 8.2e+20, "distance_to_the_next_valence_band_of_its_spin_eV": 0.0}, "ground_state": {"method": "r²SCAN+U", "program": "dft", "energy_above_hull_meV_per_atom": 31, "magnetic_order": "antiferromagnetic"}, "notes_on_the_results": {"notes": ["Electrons: 4.27 mₑ in the ab plane and 190 along c, with a harmonic mean of 6.33. Their density-of-states mass, with all bands and valleys, is 9.47 mₑ. At the edge's own wavevector, the next band of its spin lies 0.22 eV higher. Among the states within 0.1 eV of the edge, that vertical distance falls to about 0.07 eV.", "The magnetic cell is twice as large as the crystal's primitive cell. That folds the bands, so the next band can be the same one, brought from another wavevector."], "on_the_method": {"known_error": "We have no test on magnets or on bands as narrow as its electrons' and holes', whose masses depend strongly on the functional and the U, and whose real carriers often hop as small polarons."}}, "run_times": {"this_property": ["r²SCAN+U single point with band energies, 5 runs (28 atoms, 120 k-points, spin-polarised): from 42 s (bands at 39 k-points) to 2.3 min (bands at 320 k-points) on 16 vCPUs (AMD EPYC), summing to 8.2 min.", "BoltzTraP2, band interpolation and Boltzmann transport (28 atoms, 30 bands, 535 irreducible k-points): 17 s on 4 vCPUs (AMD EPYC).", "Together these used 2.2 vCPU-hours."]}}